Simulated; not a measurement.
{"fragment": "CHC", "formula": "C2H", "covered_by": "N*, 4 in the cell, or 4.0 a nm²", "face": "Rh(111)", "about": "Part of a network of reactions for the thermal atomic layer deposition of Rh on itself. The slab was cut from the crystal at rev-vdW-DF2's lattice (a = 3.811 Å), and is 6.6 Å thick, with its lowest 50% of atoms held. In rev-vdW-DF2's tests of this slab with Cl, CO and an adatom, a finer k-mesh than the energies' moved an energy of adsorption by up to 0.01 eV (0.6%), a wider cell (where the site was the same) by 0.04 eV (2.1%), and more held layers by 0.06 eV (3.0%), where the percentages are of those energies' mean size. The clean slab has no moment in rev-vdW-DF2, but r²SCAN+rVV10 has a magnetic state that is 3 meV an atom lower, which isn't used.", "method": "Plane-wave PAW DFT in our DFT code. rev-vdW-DF2 made the structures and vibrations, from starts that learned potentials proposed, and r²SCAN+rVV10, optB88-vdW and RPBE are single points on those structures. optB88-vdW is close kin to rev-vdW-DF2, so their agreement shows little. RPBE has no dispersion, so it binds large fragments too weakly, to the slab and to each other. A star marks what is adsorbed. Energies are electronic, with no zero-point energy unless they say so. PET-MAD ran with D3 dispersion. The slab is Rh64, with its lowest 32 atoms held, in a cell of 1.01 nm² by 22.5 Å, with a dipole correction. Its k-mesh is 2×2 shifted for structures and 3×3 shifted for energies, which are extrapolated from a Gaussian smearing of 0.2 eV. Each energy had a search for lower electronic states. rev-vdW-DF2's also tested for a magnet, and the other methods have spin only where it found one. In a bond or a structure the slab's atoms are marked (s) and the layer's (l), and z is from the slab's highest atom under the layer alone. Atoms count as bonded within 1.22 times the sum of their covalent radii plus 0.1 Å, and hollows of different stacking aren't told apart. Wavenumbers are with the slab held still, so by the reduced mass the stretch of a bond to one of its atoms is too low, by up to about half where that atom is much the lighter. The layer is held still too, so the stretch of a heavy atom's bond to one of its light atoms can be several times too low. The layer's copies are spectators, and whatever the equation names is added to them. Every structure has that same count, which stay whole on the slab but are arranged anew, and its energy is taken against the layer alone, as its own search arranged it, which needn't be the lowest way. What is added can squeeze the spectators into the rest of a small cell, which can cost more than on a wide face at this coverage. Only a metal atom that is added, bare or in a complex, may bond to spectators, and not if one of its ligands is their like. Any other bond to one counts as another species, and so as another step. Whether such a layer would form, or last at a process's temperature, isn't tested here.", "the_layer_alone_in_rev-vdW-DF2": {"copies_by_their_bonds": {"N to 3 Rh": 4}}, "known_errors": ["Against 9 binding energies of H, O and small molecules on Ru, Rh and Ir, derived from measurements, the mean absolute error was 0.33 eV (29% of the mean size) in rev-vdW-DF2, 0.49 (43%) in r²SCAN+rVV10, 0.33 (29%) in optB88-vdW and 0.29 (25%) in RPBE. In rev-vdW-DF2, all of them were too strong. RPBE's error is mostly that of NH₃ and two alkanes, which it binds too weakly or not at all. In rev-vdW-DF2, 7 differences between them of over 0.2 eV (0.61 on average) were 25% off, and 100% had the right sign. So rev-vdW-DF2 missed our pass mark (0.2 eV and 25%, with differences under 50% off and 85% right in sign). Trends between faces are barely tested. No measured case had a halogen, a precursor or a large ligand, or was on Mo or a compound.", "That check is of clean faces. Among spectators only two values were checked, water's binding among O on Ru and CO's barrier to burning among O on Rh (with 0.44 of a layer, against the measured 0.5), and the mean absolute error was 0.18 eV (20% of the mean size) in rev-vdW-DF2, 0.33 (37%) in r²SCAN+rVV10, 0.18 (21%) in optB88-vdW and 0.27 (30%) in RPBE. These are too few for a pass.", "A lower arrangement may exist. A fragment that is no step's reactant has seldom had such a start.", "Of 161 random states and tops on covered faces, a search twice as long from another seed found one lower by over 0.1 eV for 29 (18%), by 1.12 eV at most, and only a higher one for 25. It found one for 1 of the 2 that had none.", "In 14 random cases with no spin in the narrower cells, VASP's r²SCAN+rVV10 gave the saddles' heights over their two ends within 0.008 eV of this program's on average (1.0% of their mean size), and 0.04 eV at worst."], "search": "The learned potential PET-MAD relaxed 56 starts, and then 48 changes to the lowest. Some were set aside, as it bonded to a spectator (2 starts). Another learned potential relaxed the lowest again. DFT relaxed 5 of the proposed structures.", "reaction": "2 CH4(g) → CHC* + 3.5 H2(g)", "its_energy_eV": {"covered": {"rev-vdW-DF2": 2.87, "r²SCAN+rVV10": 3.03, "optB88-vdW": 2.94, "RPBE": 3.56, "range": "0.69 eV, 22% of their mean size (0.16 eV without RPBE)", "signs": "agree"}, "clean": {"rev-vdW-DF2": 2.44, "r²SCAN+rVV10": 2.57, "optB88-vdW": 2.57, "RPBE": 3.2}}, "rise_from_the_clean_face_eV": {"rev-vdW-DF2": 0.43, "r²SCAN+rVV10": 0.47, "optB88-vdW": 0.37, "RPBE": 0.36, "range": "0.11 eV, 27% of their mean size (0.10 eV without RPBE)", "signs": "agree"}, "in_rev-vdW-DF2": {"bonded": "C to 3 Rh; C to 2 Rh", "bonded_on_the_clean_face": "C to 3 Rh (×2)", "bonds_to_the_slab_Å": {"C1–Rh(s)": [1.9, 2.14, 2.16], "C2–Rh(s)": [2.14, 2.15]}, "own_bonds_Å": {"C1–C2": 1.34, "C2–H3": 1.09}, "bader_charge_e": -0.39, "bader_charges_e": {"C1": -0.31, "C2": -0.23, "H3": 0.15}, "work_function_eV": {"the_layer_alone": 5.8, "with_it": 5.54}, "wavenumbers_cm-1": "223 260 288 411 490 688 838 1447 3148", "to_the_nearest_spectators_Å": ["C2–N(l) 3.25", "C1–N(l) 3.99", "C1–N(l) 4.45"], "structure_Å": "C1 0.00 0.00 1.28; C2 -0.03 1.28 1.66; H3 -0.07 1.89 2.56; Rh(s) 0.03 -1.38 -0.03; Rh(s) -1.35 1.05 -0.01; Rh(s) 1.33 1.12 0.00; N(l) -1.36 4.19 1.04; N(l) 3.96 -0.46 1.09; N(l) -3.92 -2.12 1.19"}, "run_times": ["a search for a fragment's layers with the learned potential PET-MAD (84 atoms): 974 s on 16 vCPUs (AMD EPYC).", "anneals by molecular dynamics, and relaxations with a learned potential, and not DFT (68 atoms): 95 s on one shared H100.", "relaxations with a learned potential, and not DFT, 2 runs (68 to 71 atoms): 1 to 2 s each on one shared H100.", "rev-vdW-DF2 relaxation of a slab in our DFT code, 9 runs (68 to 71 atoms): 28 to 265 s each on 16 vCPUs (AMD EPYC, Intel Xeon).", "rev-vdW-DF2 single point on a slab in our DFT code, with a search for lower electronic states, 3 runs (68 to 71 atoms): 59 to 888 s each on 16 vCPUs (AMD EPYC, Intel Xeon).", "a search for a fragment's poses with the learned potential PET-MAD (67 atoms): 129 s on 16 vCPUs (AMD EPYC).", "a search for a fragment's poses among spectators with the learned potential PET-MAD (71 atoms): 207 s on 16 vCPUs (Intel Xeon).", "r²SCAN+rVV10 single point on a slab in our DFT code, with a search for lower electronic states, 2 runs (68 to 71 atoms): 112 to 202 s each on 16 vCPUs (AMD EPYC, Intel Xeon).", "optB88-vdW single point on a slab in our DFT code, with a search for lower electronic states, 2 runs (68 to 71 atoms): 33 to 64 s each on 16 vCPUs (AMD EPYC).", "RPBE single point on a slab in our DFT code, with a search for lower electronic states, 2 runs (68 to 71 atoms): 34 to 64 s each on 16 vCPUs (AMD EPYC, Intel Xeon).", "rev-vdW-DF2 force constants of an adsorbate by finite differences in our DFT code (71 atoms): 752 s on 16 vCPUs (Intel Xeon)."]}